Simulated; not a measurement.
{"formula": "Sr2SnIrO6", "space_group": "P2_1/c", "property": "relaxed structure and formation energy", "method": {"name": "r²SCAN", "program": "Our DFT code, and our DFT code for spin–orbit coupling, in r²SCAN's locally collinear form", "known_error": "On oxides and halides in our tests, it missed measured formation enthalpies by 0.07 eV per atom and volumes by 1% on average. Its competing phases and elements may have used one too. Put on one zero, their energies agreed within 0.13 meV per atom in nine of ten, but about one magnetic run in fifty ended in another state."}, "notes": ["A learned potential took the relaxation's first steps, and DFT finished it. No distortion of lower symmetry was looked for, except any that an order of spins or orbitals brings, so the crystal may be unstable against one.", "The values with spin–orbit coupling rest on a further run, with no atom moved and the spins started along c. All the others leave it out. In our tests on six compounds, our DFT code and VASP differed by 0.01 eV per atom on average in the coupling's effect on the formation energy.", "The hull is built from a list of measured and predicted phases of these elements, in the same method. Most of those were relaxed by a learned potential and then loosely by DFT, which in a few left the potential's cell as it was.", "In our tests the cohesive energies of 22 transition metals missed by 0.4 eV per atom on average, and a compound carries its elements' errors in proportion.", "A label such as O1 counts that element's sites, in the structure's order.", "Our list of phases has no other structure of this formula, so none was compared.", "Its gap is called direct or indirect in the zone of the magnetic cell, which is twice as large as the crystal's primitive cell and folds its bands.", "The magnetic orders were compared without spin–orbit coupling, which is strong on Ir, and can change which is lowest.", "r²SCAN can choose the wrong magnetic order, or give one to a crystal that really has none."], "caution": "Some of these results are doubtful; see the notes after them.", "structure": {"cell": {"a": 5.648, "b": 5.691, "c": 9.754, "beta": 125.1}, "sites": [["Sr", "4e", 0.2568, 0.0312, 0.7506], ["Sn", "2a", 0, 0, 0], ["Ir", "2d", 0.5, 0, 0.5], ["O", "4e", 0.1877, 0.016, 0.2542], ["O", "4e", 0.2493, 0.7089, 0.033], ["O", "4e", 0.3231, 0.2111, 0.036]], "relaxed_in": "r²SCAN", "before_relaxation": {"source": "a calculated one from the Alexandria database", "space_group": "P2_1/c", "cell": {"a": 5.724, "b": 5.745, "c": 9.891, "beta": 125.14}, "sites": [["Sr", "4e", 0.258, 0.0358, 0.7507], ["Sn", "2a", 0, 0, 0], ["Ir", "2d", 0.5, 0, 0.5], ["O", "4e", 0.1776, 0.017, 0.2534], ["O", "4e", 0.2555, 0.7094, 0.0401], ["O", "4e", 0.3323, 0.2143, 0.0395]]}}, "values": {"formation_energy_eV_per_atom": -2.107, "energy_above_hull_meV_per_atom": 56, "cohesive_energy_eV_per_atom": 5.21, "band_gap_eV": 0.3, "gap_is_direct": false, "least_direct_gap_eV": 0.37, "density_g_per_cm3": 7.54, "volume_Å3_per_atom": 12.83, "magnetic_order": "antiferromagnetic", "kind_of_order_is_decided_in_this_method": true, "net_moment_μB_per_formula_unit": 0.0, "formation_energy_with_spin_orbit_eV_per_atom": -2.127, "band_gap_with_spin_orbit_eV": 0.36, "dimensions_of_bonding": 3, "is_polar": false, "nearest_neighbours_Å": {"Ir–O": 2.0, "Sn–O": 2.04, "Sr–O": 2.49}, "neighbours": {"Sr": "10 O (8 at 2.49 to 2.78 and 2 at 3.14 to 3.18 Å) [2 more O at 3.33 to 3.37 Å]", "Sn": "6 O (2 at 2.04, 2 at 2.06 and 2 at 2.08 Å) [SnO₆ octahedron]", "Ir": "6 O (2 at 2.00, 2 at 2.01 and 2 at 2.06 Å) [IrO₆ octahedron]", "O1": "1 Ir at 2.00 Å, 1 Sn at 2.06 Å (Ir–O–Sn 158°) and 4 Sr (2 at 2.50 to 2.61 and 2 at 3.14 to 3.18 Å)", "O2": "1 Ir at 2.01 Å, 1 Sn at 2.08 Å (Ir–O–Sn 158°) and 3 Sr (1 at 2.50, 1 at 2.77 and 1 at 2.78 Å)", "O3": "1 Sn at 2.04 Å, 1 Ir at 2.06 Å (Sn–O–Ir 156°) and 3 Sr (1 at 2.49, 1 at 2.75 and 1 at 2.78 Å)"}, "shortest_distances_of_other_pairs_Å": {"Sr–Ir": 3.33, "Sr–Sn": 3.34, "Sr–Sr": 3.96, "Sn–Ir": 3.99}, "lowest_mixture_of_other_formulas": [{"formula": "SrIrO3", "space_group": "Cmcm", "share_of_atoms": 0.5, "formation_energy_eV_per_atom": -1.845, "structure_is_by_analogy": true}, {"formula": "SrSnO3", "space_group": "Pnma", "share_of_atoms": 0.5, "formation_energy_eV_per_atom": -2.482, "structure_is_from": "the Materials Project"}], "energy_above_that_mixture_meV_per_atom": 56}, "notes_on_the_results": {"notes": ["Through its 10 O, Sr shares faces with 2 Sr, 2 Sn and 2 Ir, edges with 4 Sr, 2 Sn and 2 Ir, and corners with 8 Sr. Through its 6 O, Sn shares faces with 4 Sr, edges with 4 Sr, and corners with 6 Ir. Through its 6 O, Ir shares faces with 4 Sr, edges with 4 Sr, and corners with 6 Sn.", "The formation energy is relative to fcc Sr (ferromagnetic in r²SCAN, unlike the real metal; the moments lower that metal by about 8 meV per Sr atom), grey Sn, fcc Ir and O₂ molecules.", "Spin–orbit coupling changes the gap by at most a third, and on average narrows the direct gaps by under a third of the least one, so the bands are taken not to be inverted by it.", "Without a U, the gap in r²SCAN of a compound with moments on an open d shell can be several times too narrow.", "Spin–orbit coupling takes its largest spin moment from 0.45 to 0.22 μB.", "The two runs' gaps are 0.36 eV with the coupling and 0.32 eV without it. The gap with the coupling is given as it stands, so its difference from the ground state's own gap includes the change of PAW data. Our DFT code warned that the run with the coupling may be on a saddle point, so there may be a lower state.", "With spin–orbit coupling, Ir's spin density can point many ways within each atom, and r²SCAN has no unique form for that. The run with it takes the locally collinear form, which follows the spin's direction at each point. The gap and Ir's spin can depend strongly on that choice, and on the code. The projected form, which is our DFT code's default and takes only the spin along one axis, tends to give narrower gaps, and the multicollinear form wider ones. None is known to be the most accurate. We haven't tested this form's energies or densities of states against another code."]}, "run_times": {"relaxation_and_ground_state": ["The learned potential PET-MAD, first guess at the structure, which DFT may not use (20 atoms): 17 s on 4 vCPUs (AMD EPYC).", "Our DFT code, r²SCAN single point, 2 runs (20 atoms): 15 s (72 k-points, light settings) and 28 s (36 k-points, spin-polarised) on 4 vCPUs (AMD EPYC).", "Our DFT code, r²SCAN single point, 16 runs: from 9 s (20 atoms, 72 k-points, spin-polarised, light settings) to 37 s (40 atoms, 80 k-points, spin-polarised) on 16 vCPUs (AMD EPYC), summing to 5.2 min.", "Our DFT code, r²SCAN relaxation, 3 runs (20 atoms): from 15 s (72 k-points, 5 steps) to 67 s (150 k-points, spin-polarised, 11 steps) on 16 vCPUs (AMD EPYC), summing to 98 s.", "Our DFT code, r²SCAN single point with band energies, 2 runs (40 atoms, 80 k-points, spin-polarised): 48 s (bands at 16 k-points) and 1.9 min (bands at 108 k-points) on 16 vCPUs (AMD EPYC).", "Our DFT code, r²SCAN single point with band energies (40 atoms, 32 k-points, bands at 13 k-points, spin-polarised): 27 s on 16 vCPUs (Intel Xeon).", "Our DFT code, r²SCAN+SOC single point with band energies (40 atoms, 32 k-points, bands at 13 k-points, with a search for the band edges over many further k-points): 5.7 min on 16 vCPUs (Intel Xeon).", "Together these used 4.2 vCPU-hours."]}}